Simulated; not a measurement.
{"formula": "CsTl2CdF5", "space_group": "Immm", "property": "orbital make-up of the electronic states", "method": {"name": "r²SCAN, with Löwdin's projections of the states", "program": "our DFT code", "known_error": "In our tests on 61 crystals, our DFT code and VASP agreed within 0.05 eV on a centre and 1 point on a share nine times in ten, but another choice of orbitals often changes a share by 10 to 60% of itself, and typically moves a centre by 0.1 eV, or by 0.3 for an early metal's d and 0.7 for a metal's p."}, "notes": ["Our DFT code projects the states on free atoms' orbitals, made orthogonal by Löwdin's method, and our own script averages over energy, so counts and shares are approximate.", "A shell's centre is the mean energy of the middle 80% of its filled states, over all its element's atoms, and its marks are the means around their 10% and 90% points. Its count includes its share of the bonds, so a formally empty shell has one too.", "What a shell has below the lowest energy that is counted, as in the 2s bands of N, O and F, is left out, so its count can be short.", "In our tests against measurement (in arXiv:1505.05245 and arXiv:2007.11150), r²SCAN put the d states of Zn and Cd 1.6 to 3.2 eV too high.", "Energies are from the valence-band top, and states are counted down to −12 eV, or −17 for Cs 5p, Tl 6s and Cd 4d. A shell may have gaps between its marks, so its centre is a mean and needn't be a level. Weight in a distant band can pull a mark far out, and the centre too.", "The shares of the highest filled and the lowest empty state are means over any states that are degenerate with them. Those within 0.3 eV can differ, since a flatter band nearby can outweigh that state.", "The rest of the states lies in shells that aren't named, such as most elements' outer s, or in no orbital, as between the atoms. At the lowest empty state it is so large that the named shells are a poor description. Most metals' empty p shells aren't projected on, so their neighbours' counts and shares take in part of that weight.", "The empty d shell of Cs isn't projected on, so the other atoms' shares take in part of that weight.", "These states are calculated without spin–orbit coupling, which would split Cs 5p and Tl 6p.", "The remaining notes are on the crystal's structure and ground state.", "Without spin–orbit coupling, the gap in r²SCAN of a halide of Tl or Pb is typically about 10% too narrow.", "With spin–orbit coupling a gap in r²SCAN is usually too narrow, so it needn't be nearer the real one than the gap without."], "values": {"filled_shells": {"Cs 5p": {"electrons_per_atom": 5.9, "centre_eV": -6.36, "lower_mark_eV": -6.6, "upper_mark_eV": -5.4}, "Tl 6s": {"electrons_per_atom": 1.8, "centre_eV": -2.45, "lower_mark_eV": -4.6, "upper_mark_eV": -0.3}, "Tl 6p": {"electrons_per_atom": 0.5, "centre_eV": -2.96, "lower_mark_eV": -5.7, "upper_mark_eV": -1.6}, "Cd 4d": {"electrons_per_atom": 9.9, "centre_eV": -5.8, "lower_mark_eV": -6.5, "upper_mark_eV": -3.3}, "F 2p": {"electrons_per_atom": 5.7, "centre_eV": -2.4, "lower_mark_eV": -4.5, "upper_mark_eV": -1.2}}, "shares_within_0.3_eV_of_the_valence_band_top_percent": {"F 2p": 55, "Tl 6s": 39, "Cd 4d": 5, "Tl 6p": 1, "the rest": 1}, "shares_within_0.3_eV_of_the_conduction_band_bottom_percent": {"Tl 6p": 69, "F 2p": 11, "Tl 6s": 1, "the rest": 20}, "shares_of_the_highest_filled_state_percent": {"F 2p": 55, "Tl 6s": 39, "Cd 4d": 5, "the rest": 1}, "shares_of_the_lowest_empty_state_percent": {"Tl 6p": 48, "F 2p": 3, "Tl 6s": 2, "the rest": 47}}, "structure": {"cell": {"a": 4.395, "b": 6.474, "c": 12.999}, "sites": [["Cs", "2a", 0, 0, 0], ["Tl", "4j", 0.5, 0, 0.2827], ["Cd", "2c", 0.5, 0.5, 0], ["F", "2d", 0.5, 0, 0.5], ["F", "8l", 0, 0.2371, 0.375]], "relaxed_in": "r²SCAN", "starting_structure": "a calculated one from the Alexandria database"}, "ground_state": {"method": "r²SCAN", "program": "our DFT code", "energy_above_hull_meV_per_atom": 40, "magnetic_order": "none"}, "notes_on_the_results": {"notes": ["The highest energy at which Cs 5p holds most of the states is −6.25 eV, with no empty range between that and the next filled states."]}, "run_times": {"this_property": ["Our DFT code, r²SCAN single point with density of states (9 atoms, 6×6×6 k-mesh, 13×13×13 k-mesh for the density of states): 11 s on 16 vCPUs (AMD EPYC)."]}}